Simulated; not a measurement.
{"formula": "CuPtO3", "space_group": "Cmmm", "property": "relaxed structure and formation energy", "method": {"name": "r²SCAN", "program": "our DFT code", "known_error": "On oxides and halides in our tests, it missed measured formation enthalpies by 0.07 eV per atom and volumes by 1% on average. Its competing phases and elements may have used any of our builds. Put on one zero, their energies agreed within 0.13 meV per atom in nine of ten, but about one magnetic run in fifty ended in another state."}, "notes": ["A learned potential took the relaxation's first steps, and DFT finished it. No distortion of lower symmetry was looked for, except any that an order of spins or orbitals brings, so the crystal may be unstable against one.", "The values with spin–orbit coupling rest on a further run, with no atom moved and the spins started along c. All the others leave it out. In our tests on six compounds, our DFT code and VASP differed by 0.01 eV per atom on average in the coupling's effect on the formation energy.", "The hull is built from a list of measured and predicted phases of these elements, in the same method. Most of those were relaxed by a learned potential and then loosely by DFT, which in a few left the potential's cell as it was.", "In our tests the cohesive energies of 22 transition metals missed by 0.4 eV per atom on average, and a compound carries its elements' errors in proportion.", "A label such as Cu1 counts that element's sites, in the structure's order.", "The formation energy is relative to fcc Cu, fcc Pt and O₂ molecules.", "Our list of phases has no other structure of this formula, so none was compared.", "r²SCAN binds monovalent Cu in oxides too weakly against divalent Cu and the metal, by about 0.1 eV for each Cu atom in our test against measurement. So it makes Cu₂O unstable against CuO and Cu, though the real one is stable.", "Its two gaps alone don't show whether spin–orbit coupling has inverted the bands.", "Without a U, r²SCAN can turn an insulating oxide or halide with moments into a metal.", "r²SCAN can give a metal moments that are too large, or that the real one lacks, and can choose the wrong order."], "caution": "Some of these results are doubtful; see the notes after them.", "structure": {"cell": {"a": 7.005, "b": 9.876, "c": 3.116}, "sites": [["Cu", "2a", 0, 0, 0], ["Cu", "2b", 0.5, 0, 0], ["Pt", "4f", 0.25, 0.25, 0.5], ["O", "4j", 0, 0.1421, 0.5], ["O", "8p", 0.1976, 0.3716, 0]], "relaxed_in": "r²SCAN", "before_relaxation": {"source": "a calculated one from the Alexandria database", "space_group": "Cmmm", "cell": {"a": 7.085, "b": 9.986, "c": 3.17}, "sites": [["Cu", "2a", 0, 0, 0], ["Cu", "2b", 0.5, 0, 0], ["Pt", "4f", 0.25, 0.25, 0.5], ["O", "4j", 0, 0.1417, 0.5], ["O", "8p", 0.1994, 0.3723, 0]]}}, "values": {"formation_energy_eV_per_atom": -0.681, "energy_above_hull_meV_per_atom": 2, "cohesive_energy_eV_per_atom": 4.3, "band_gap_eV": 0.0, "states_at_fermi_level_per_eV_per_atom": 0.06, "unenhanced_sommerfeld_coefficient_mJ_per_K2_per_mol_of_atoms": 0.13, "density_g_per_cm3": 9.45, "volume_Å3_per_atom": 10.78, "magnetic_order": "antiferromagnetic", "kind_of_order_is_decided_in_this_method": true, "net_moment_μB_per_formula_unit": 0.0, "formation_energy_with_spin_orbit_eV_per_atom": -0.698, "band_gap_with_spin_orbit_eV": 0.06, "dimensions_of_bonding": 3, "is_polar": false, "nearest_neighbours_Å": {"Cu–O": 1.88, "Pt–O": 2.0}, "neighbours": {"Cu1": "8 O (4 at 2.10 and 4 at 2.47 Å) [distorted CuO₈ cube]", "Cu2": "4 O at 1.88 Å [CuO₄ square, angles 85 to 95°]", "Pt": "6 O (4 at 2.00 and 2 at 2.05 Å) [PtO₆ octahedron, angles 78 to 102°]", "O1": "2 Pt at 2.05 Å and 2 Cu at 2.10 Å", "O2": "2 Cu at 1.88 and 2.47 Å and 2 Pt at 2.00 Å"}, "shortest_distances_of_other_pairs_Å": {"Cu–Cu": 3.12, "Pt–Pt": 3.12, "Cu–Pt": 3.4}, "lowest_mixture_of_other_formulas": [{"formula": "PtO2", "space_group": "Pnnm", "share_of_atoms": 0.6, "formation_energy_eV_per_atom": -0.625, "structure_is_from": "the Materials Project"}, {"formula": "CuO", "space_group": "C2/c", "share_of_atoms": 0.4, "formation_energy_eV_per_atom": -0.771, "structure_is_from": "the Materials Project"}], "energy_above_that_mixture_meV_per_atom": 2}, "notes_on_the_results": {"notes": ["The states at the Fermi level are averaged over about 0.1 eV. Its bands overlap so little that this average may be what gives it most of them, so they and the Sommerfeld coefficient are only rough.", "In a separate calculation of its elastic constants at 0 K, a strain lowered the structure's energy, so it came out mechanically unstable. These values are for it undistorted.", "Through its 8 O, Cu1 shares edges with 4 Cu and 8 Pt. Through its 4 O, Cu2 shares edges with 2 Cu, and corners with 8 Pt. Through its 6 O, Pt shares edges with 4 Cu and 2 Pt, and corners with 4 Cu and 2 Pt (Pt–O–Pt 117°).", "The relaxed crystal is itself among the listed phases, one from Alexandria.", "Any gap is under 0.05 eV, as the valence and conduction bands touch or nearly do. They are at most 0.03 eV apart."]}, "run_times": {"relaxation_and_ground_state": ["The learned potential PET-MAD, first guess at the structure, which DFT may not use (10 atoms): 11 s on 4 vCPUs (AMD EPYC).", "Our DFT code, r²SCAN single point, 15 runs: from 11 s (10 atoms, 168 k-points, light settings) to 64 s (20 atoms, 90 k-points, spin-polarised, light settings) on 4 vCPUs (Intel Xeon), summing to 7.0 min.", "Our DFT code, r²SCAN single point, 6 runs (spin-polarised): from 12 s (20 atoms, 96 k-points, light settings) to 42 s (20 atoms, 8×8×8 k-mesh) on 16 vCPUs, summing to 2.0 min.", "Our DFT code, r²SCAN relaxation, 2 runs (spin-polarised): 23 s (10 atoms, 360 k-points, 6 steps) and 56 s (20 atoms, 8×8×8 k-mesh, 5 steps) on 16 vCPUs (Intel Xeon).", "Our DFT code, r²SCAN single point with band energies, 2 runs (20 atoms, 8×8×8 k-mesh, spin-polarised): 35 s (bands at 9 k-points) and 85 s (bands at 188 k-points) on 16 vCPUs (Intel Xeon).", "Our DFT code, r²SCAN single point with density of states (20 atoms, 108 k-points, 864-point k-mesh for the density of states, spin-polarised): 18 s on 16 vCPUs (AMD EPYC).", "Our DFT code, r²SCAN+SOC single point with density of states (20 atoms, 108 k-points, 864-point k-mesh for the density of states): 12 min on 16 vCPUs (Intel Xeon).", "Our DFT code, r²SCAN+SOC single point with band energies, 2 runs (20 atoms, 108 k-points): 18 s (with a search for the band edges over many further k-points) and 91 s (bands at 11 k-points) on 16 vCPUs.", "Together these used 5.6 vCPU-hours."]}}